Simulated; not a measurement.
{"formula": "K4Pa3UTe8", "space_group": "R-3m", "property": "Bader charges", "method": {"name": "r²SCAN+rVV10, with Bader's analysis of the density", "program": "our DFT code", "known_error": "In our tests on over 100 crystals, our DFT code's and VASP's mean charges of an element differed by 0.01 e in the median, and by about 0.3 e at most, in perchlorates, where our DFT code's match a calculation with all the electrons."}, "notes": ["A Bader charge is not an oxidation state: in a salt it's usually smaller, and in an alloy it also counts how the atoms share the space.", "Our own script averages the atoms' charges, and gives any maximum of the density on a bond between two like atoms of a non-metal or metalloid to those atoms.", "Electrons between the atoms, as in an electride, count as an atom's unless the density has a maximum there.", "The values leave out spin–orbit coupling.", "The remaining notes are on the crystal's structure and ground state.", "Few compounds of Pa have been made, so a missing competing phase is likelier than usual.", "A partly filled 5f shell has several states in r²SCAN, and a calculation can end in one that is up to 0.1 eV per atom above the lowest, with another gap and another ranking of the magnetic orders. In our tests, r²SCAN's volumes for metals with moments on uranium, plutonium or americium ran from 6% too small to 15% too large.", "The ground state's moments on protactinium and uranium are the spins alone, without the orbital moments that spin–orbit coupling brings. The real moments on protactinium and uranium, and their order, may be quite different, and in many such metals they vanish.", "DFT can miss strong correlation in the 5f bands of protactinium and uranium, so the real states at the Fermi level may be quite different.", "r²SCAN+rVV10 can give a metal moments that are too large, or that the real one lacks, and can choose the wrong order."], "caution": "The crystal's structure or ground state is in some doubt; see the notes after the results.", "structure": {"cell": {"a": 8.886, "c": 24.902}, "sites": [["K", "3a", 0, 0, 0], ["K", "9e", 0.5, 0, 0], ["Pa", "9d", 0.5, 0, 0.5], ["U", "3b", 0, 0, 0.5], ["Te", "6c", 0, 0, 0.2402], ["Te", "18h", 0.1659, 0.8341, 0.0933]], "relaxed_in": "r²SCAN+rVV10", "starting_structure": "a calculated one from the Alexandria database"}, "values": {"mean_charges_e": {"K": 0.78, "Pa": 1.73, "U": 1.66, "Te": -1.25}, "mean_basin_volumes_Å3": {"K": 22.0, "Pa": 24.8, "U": 24.4, "Te": 47.6}}, "ground_state": {"method": "r²SCAN+rVV10", "program": "our DFT code", "energy_above_hull_meV_per_atom": 8, "magnetic_order": "antiferromagnetic"}, "notes_on_the_results": {"notes": ["The remaining notes are on the crystal's structure and ground state.", "The ground state's bands, in r²SCAN+rVV10, touch or overlap only slightly, and that functional can close a real gap.", "Spin–orbit coupling takes the ground state's density of states at the Fermi level from 0.16 to 0.27 per eV per atom."]}, "run_times": {"this_property": ["Our DFT code, r²SCAN+rVV10 single point with Bader charges (32 atoms, 256 k-points, spin-polarised): 9.8 min on 16 vCPUs (AMD EPYC)."]}}